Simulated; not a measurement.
{"formula": "Bi3GaO6", "space_group": "Cmc2_1", "property": "dielectric response", "method": {"name": "r²SCAN perturbation theory, at 0 K", "program": "dft", "known_error": "In our tests of r²SCAN on salts of Pb or Bi, without spin–orbit coupling, no electronic permittivity under 10 was compared with a measurement."}, "notes": ["r²SCAN can greatly overstate the polar distortion of a salt of Pb or Bi, and the frequencies and the static permittivity may then be well off.", "The indices and the reflectance, at normal incidence, hold well below the gap and above the vibrations, and the polarisability is by Clausius and Mossotti's relation. A single permittivity is a mean over directions, and the single index and the reflectance follow from the mean electronic permittivity. The principal indices are listed lowest first, and the birefringence is their spread.", "Tensors have x along a and y in the plane of a and b, and a Born tensor is that of the atom at its site's listed position, with a row for each direction of the field. An element's sites are numbered in the structure's order.", "The listed frequencies are harmonic, at Γ and transverse, with each degenerate set given once, and a negative one is imaginary. Stability away from Γ wasn't calculated.", "The remaining notes are on the crystal's structure and ground state.", "With spin–orbit coupling a gap in r²SCAN is usually too narrow, so it needn't be nearer the real one than the gap without."], "values": {"static_permittivity": null, "electronic_permittivity": 5.62, "ionic_permittivity": null, "refractive_index": 2.37, "principal_refractive_indices": [2.336, 2.364, 2.412], "birefringence": 0.076, "reflectance_below_the_gap": 0.165, "electronic_polarisability_Å3_per_formula_unit": 22.3, "static_permittivity_tensor": null, "electronic_permittivity_tensor": [[5.82, 0, 0], [0, 5.46, 0], [0, 0, 5.59]], "born_charges_e": [{"site": "Bi1", "mean": 4.3, "tensor": [[4.18, 0, 0], [0, 4.38, 0.51], [0, 0.03, 4.35]]}, {"site": "Bi2", "mean": 4.67, "tensor": [[5.27, 0.47, 0.14], [0.55, 4.45, -0.33], [0.48, -0.38, 4.3]]}, {"site": "Ga", "mean": 2.72, "tensor": [[2.69, 0, 0], [0, 1.99, 0.2], [0, 0.25, 3.49]]}, {"site": "O1", "mean": -2.71, "tensor": [[-2.4, 0, 0], [0, -2.74, -0.33], [0, 0, -2.99]]}, {"site": "O2", "mean": -2.75, "tensor": [[-3.34, 0, 0], [0, -2.43, 0.53], [0, 0.24, -2.49]]}, {"site": "O3", "mean": -2.83, "tensor": [[-3.41, -0.31, -1.31], [-0.51, -2.26, -0.12], [-0.64, 0.15, -2.83]]}, {"site": "O4", "mean": -2.62, "tensor": [[-2.42, 0.53, 0.3], [0.37, -2.79, -0.98], [0.34, -0.93, -2.65]]}], "infrared_active_frequencies_cm-1": [-93, 57, 66, 70, 81, 81, 87, 89, 92, 99, 110, 121, 142, 152, 152, 174, 184, 190, 192, 219, 225, 235, 237, 250, 265, 272, 273, 278, 310, 331, 385, 386, 415, 466, 492, 500, 521, 556, 561, 562, 621, 629, 631, 634], "permittivity_that_each_adds": null, "other_optical_frequencies_cm-1": [21, 70, 87, 102, 142, 162, 207, 216, 255, 348, 365, 514, 562], "highest_polar_longitudinal_frequency_cm-1": 680}, "structure": {"cell": {"a": 9.516, "b": 11.87, "c": 5.447}, "sites": [["Bi", "4a", 0, 0.1005, 0], ["Bi", "8b", 0.1917, 0.3828, -0.0135], ["Ga", "4a", 0, 0.3047, 0.5409], ["O", "4a", 0, 0.276, 0.2131], ["O", "4a", 0, 0.4395, 0.7151], ["O", "8b", 0.1494, 0.0334, 0.2598], ["O", "8b", 0.1634, 0.2492, 0.6943]], "relaxed_in": "r²SCAN", "starting_structure": "a calculated one from the Alexandria database"}, "ground_state": {"method": "r²SCAN", "program": "dft", "energy_above_hull_meV_per_atom": 58, "magnetic_order": "none"}, "notes_on_the_results": {"notes": ["The static permittivity is too unsure to count as a result. A vibration at Γ is imaginary, at 93i cm⁻¹, so in r²SCAN the crystal would distort, unless zero-point motion or heat holds it. The ions' response holds only at a minimum. Moving the atoms along the vibration at 93i cm⁻¹ would lower the space group to Cc. From the electrons and the real vibrations alone, the static permittivity would be 51.4 along a, 33.7 along b and 25.3 along c, with a mean of 36.8.", "The lowest optical vibration's kinetic energy is 71% O and 23% Bi, and the highest one's 100% O.", "By site, the lowest vibration's kinetic energy is 43% O2, 22% Bi2, 18% O4 and 10% O3.", "The remaining notes are on the crystal's structure and ground state.", "Without spin–orbit coupling, a wide gap in r²SCAN of an oxide of Bi is typically within about 10% of the measured edge of absorption."]}, "run_times": {"this_property": ["r²SCAN DFPT Γ-point phonons, permittivity and Born charges with their ground state (20 atoms, 32 k-points, further k-points of its own for the field's response): 81 s on 16 vCPUs (Intel Xeon)."]}}